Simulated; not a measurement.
{"formula": "Ag2PdO2", "space_group": "C2/m", "property": "effective masses", "method": {"name": "r²SCAN without spin–orbit coupling or phonons, as the bare bands' conductivity masses, averaged over each edge's carriers at 300 K", "program": "The DFT code and BoltzTraP2 26.3.1"}, "notes": ["A carrier's mass is the harmonic mean over directions.", "The distance to the next band is the least at one k-point, among the states within 0.1 eV of the edge.", "Coordinates of k are in the reciprocal axes of the conventional cell.", "The remaining notes are on the crystal's structure and ground state.", "r²SCAN puts Cu's and Ag's filled d levels too high, so such a compound's gap is typically 0.8 to 1.5 eV too narrow, and can close."], "caution": "Some of these results are doubtful; see the notes after them.", "structure": {"cell": {"a": 10.014, "b": 2.996, "c": 5.104, "beta": 117.82}, "sites": [["Ag", "4i", 0.1785, 0, 0.7318], ["Pd", "2a", 0, 0, 0], ["O", "4i", 0.4003, 0, 0.7068]], "relaxed_in": "r²SCAN", "starting_structure": "a calculated one from the Alexandria database"}, "values": {"electron_mass_mₑ": 0.74, "electron_masses_by_direction_mₑ": {"along b": 0.53, "at 27° from [101]": 0.65, "at 12° from [10−1]": 1.6}, "electron_density_of_states_mass_mₑ": 1.8, "effective_density_of_conduction_states_at_300_K_per_cm3": 6e+19, "conduction_bottom_at": "near k = (0, 0.25, 0.5)", "distance_to_the_next_conduction_band_eV": 1.69, "hole_mass_mₑ": 1.6, "hole_masses_by_direction_mₑ": {"along b": 0.73, "at 7° from c": 3.2, "at 7° from the normal to the bc plane": 4.3}, "hole_density_of_states_mass_mₑ": 5.3, "effective_density_of_valence_states_at_300_K_per_cm3": 3e+20, "valence_top_at": "near k = (0.63, 0.46, 0.12)", "distance_to_the_next_valence_band_eV": 0.55}, "ground_state": {"method": "r²SCAN", "program": "dft", "energy_above_hull_meV_per_atom": 49, "magnetic_order": "none"}, "notes_on_the_results": {"notes": ["HSE06 puts the conduction bottom at Γ, so the electrons' masses may differ from these.", "The gap of these bands, 0.75 eV, is well under HSE06's with spin–orbit coupling, 1.57, so their edges may be other states than the real ones, or have other shapes.", "The remaining notes are on the crystal's structure and ground state.", "Another structure of this formula, a measured one (COD 1509691) in space group Immm, lies 16 meV per atom below the crystal."], "on_the_method": {"known_error": "These bands' gap is far from HSE06's, which our tests don't cover, and a light band's mass can then be off by a factor of two or more."}}, "run_times": {"this_property": ["r²SCAN single point with band energies, 6 runs (5 atoms, 324 k-points): from 6 s (bands at 1 k-point) to 12 s (bands at 320 k-points) on 4 vCPUs (AMD EPYC), summing to 57 s.", "BoltzTraP2, band interpolation and Boltzmann transport (5 atoms, 3 bands, 741 irreducible k-points): 21 s on 4 vCPUs (AMD EPYC).", "Together these used 5.2 vCPU-minutes."]}}